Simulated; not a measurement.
{"formula": "MgV4O10", "space_group": "Pm", "property": "band gap", "method": {"name": "HSE06, without phonons or spin–orbit coupling", "program": "dft", "known_error": "In our tests on seven magnetic oxides of Ti or V, HSE06's gap was 0.9 to 2.2 eV wider than the measured one."}, "notes": ["Whether the gap is direct is judged in the zone of the magnetic cell, which is twice as large as the crystal's primitive cell and folds its bands.", "Excitations within a partly filled d shell can absorb light far below this gap.", "The remaining notes are on the crystal's structure and ground state.", "r²SCAN+U can choose the wrong magnetic order, or give one to a crystal that really has none.", "A U can give moments to a compound with one d electron that really has none, as it does the metal SrVO₃, and VO₂, whose ions really pair."], "values": {"band_gap_eV": 2.54, "gap_type": "indirect, but nearly direct", "least_direct_gap_eV": 2.57, "sizes_of_the_largest_moments_within_atomic_spheres_μB": {"V": 0.7}}, "structure": {"cell": {"a": 6.23, "b": 3.655, "c": 7.744, "beta": 91.2}, "sites": [["Mg", "1a", 0, 0, 0], ["V", "1a", 0.1381, 0, 0.3646], ["V", "1a", 0.5628, 0, 0.1705], ["V", "1b", 0.0876, 0.5, 0.6712], ["V", "1b", 0.5373, 0.5, 0.5089], ["O", "1a", 0.0879, 0, 0.6105], ["O", "1a", 0.2874, 0, 0.1353], ["O", "1a", 0.4917, 0, 0.4409], ["O", "1a", 0.6699, 0, 0.9809], ["O", "1a", 0.9048, 0, 0.2538], ["O", "1b", 0.0352, 0.5, 0.8873], ["O", "1b", 0.196, 0.5, 0.4131], ["O", "1b", 0.3989, 0.5, 0.694], ["O", "1b", 0.5856, 0.5, 0.2411], ["O", "1b", 0.7898, 0.5, 0.5773]], "relaxed_in": "r²SCAN+U (U = 1 eV on V)", "starting_structure": "a calculated one from the Materials Project"}, "ground_state": {"method": "r²SCAN+U", "program": "dft", "energy_above_hull_meV_per_atom": 60, "band_gap_eV": 1.14, "magnetic_order": "antiferromagnetic"}, "notes_on_the_results": {"notes": ["The remaining notes are on the crystal's structure and ground state.", "Another structure of this formula, one from the Materials Project in space group P-1, lies 40 meV per atom below the crystal."]}, "run_times": {"this_property": ["HSE06 single point with band energies (30 atoms, 24 k-points, bands at 5 k-points, spin-polarised): 1.8 min on 16 vCPUs (AMD EPYC)."]}}